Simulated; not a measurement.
{"formula": "MnNp2N3", "space_group": "Immm", "property": "relaxed structure and formation energy", "method": {"name": "r²SCAN", "program": "dft", "known_error": "On compounds of Pa to Cm in our tests, with or without rVV10, it missed over 50 measured formation enthalpies by 0.07 to 0.08 eV per atom and 147 volumes by 2.2% on average."}, "notes": ["A learned potential took the relaxation's first steps, and DFT finished it. No distortion of lower symmetry was looked for, except any that an order of spins or orbitals brings, so the crystal may be unstable against one.", "The values with spin–orbit coupling rest on a further run, with no atom moved and the spins started along c. All the others leave it out. With Pa to Cm we haven't tested the coupling's effect on the formation energy against measurement, and it can differ much between functionals and between programs.", "The hull is built from a list of measured and predicted phases of these elements, in the same method. Most of those were relaxed by a learned potential and then loosely by DFT, which in a few left the potential's cell as it was.", "In our tests the cohesive energies of 22 transition metals missed by 0.4 eV per atom on average, and a compound carries its elements' errors in proportion.", "In our tests the cohesive energies of Th to Cm missed by up to 1 eV per atom.", "The states at the Fermi level are averaged over about 0.1 eV.", "A label such as N1 counts that element's sites, in the structure's order.", "Our list of phases has no other structure of this formula, so none was compared.", "A partly filled 5f shell has several states in r²SCAN, and a calculation can end in one that is up to 0.1 eV per atom above the lowest, with another gap and another ranking of the magnetic orders. In our tests, r²SCAN's volumes for metals with moments on uranium, plutonium or americium ran from 6% too small to 15% too large.", "The moments on neptunium are the spins alone, without the orbital moment, which opposes the spin and is usually as large or larger. The real moments on neptunium, and their order, may be quite different, and in many such metals they vanish.", "Neptunium has no stable isotope, so this crystal is radioactive.", "r²SCAN can give a metal moments that are too large, or that the real one lacks, and can choose the wrong order."], "caution": "Some of these results are doubtful; see the notes after them.", "values": {"formation_energy_eV_per_atom": -1.404, "energy_above_hull_meV_per_atom": 0, "cohesive_energy_eV_per_atom": 5.79, "band_gap_eV": 0.0, "states_at_fermi_level_per_eV_per_atom": 0.3, "unenhanced_sommerfeld_coefficient_mJ_per_K2_per_mol_of_atoms": 0.7, "density_g_per_cm3": 12.08, "volume_Å3_per_atom": 13.08, "magnetic_order": "ferrimagnetic", "kind_of_order_is_decided_in_this_method": true, "net_moment_μB_per_formula_unit": 3.92, "formation_energy_with_spin_orbit_eV_per_atom": -1.397, "band_gap_with_spin_orbit_eV": 0.0, "states_at_fermi_level_with_spin_orbit_per_eV_per_atom": 0.39, "dimensions_of_bonding": 3, "is_polar": false, "nearest_neighbours_Å": {"Mn–N": 1.89, "Np–N": 2.31}, "neighbours": {"Mn": "4 N (2 at 1.89 and 2 at 2.04 Å) and 8 Np at 3.11 Å", "Np": "7 N (1 at 2.31, 2 at 2.47 and 4 at 2.55 Å), 4 Mn at 3.11 Å and 7 Np (2 at 3.37, 4 at 3.59 and 1 at 3.60 Å)", "N1": "2 Mn at 1.89 Å (180° apart) and 4 Np at 2.47 Å", "N2": "1 Mn at 2.04 Å and 5 Np (1 at 2.31 and 4 at 2.55 Å)"}, "shortest_distances_of_other_pairs_Å": {"Mn–Mn": 3.37}, "lowest_mixture_of_other_formulas": [{"formula": "Np2N3", "space_group": "Ia-3", "share_of_atoms": 0.625, "formation_energy_eV_per_atom": -1.549, "structure_is_from": "the Materials Project"}, {"formula": "Mn4N", "space_group": "Pm-3m", "share_of_atoms": 0.208, "formation_energy_eV_per_atom": -0.31, "structure_is_from": "the Materials Project"}, {"formula": "NpN", "space_group": "Fm-3m", "share_of_atoms": 0.167, "formation_energy_eV_per_atom": -1.555, "structure_is_from": "the Materials Project"}], "energy_above_that_mixture_meV_per_atom": -112}, "structure": {"cell": {"a": 3.373, "b": 3.786, "c": 12.294}, "sites": [["Mn", "2a", 0, 0, 0], ["Np", "4i", 0, 0, 0.3535], ["N", "2d", 0.5, 0, 0.5], ["N", "4i", 0, 0, 0.1655]], "relaxed_in": "r²SCAN", "before_relaxation": {"source": "a calculated one, made by putting other elements into a structure from the Materials Project or the Crystallography Open Database and relaxing it with the learned potential PET-OMat", "left_out_as_compressed": true, "compared_with": "the relaxed cell, which is over 3% larger"}}, "notes_on_the_results": {"notes": ["Through its 4 N, Mn shares edges with 8 Np, and corners with 2 Mn (Mn–N–Mn 180°) and 2 Np. Through its 7 N, Np shares faces with 2 Np, edges with 4 Mn and 7 Np, and corners with 1 Mn and 6 Np.", "The formation energy is relative to antiferromagnetic δ-Mn (lower in r²SCAN than its usual form), α-Np and N₂ molecules.", "The relaxed crystal is itself among the listed phases, one built by analogy with a form of MnU₂N₃.", "It has no gap, as the valence and conduction bands overlap, by at least 0.44 eV. DFT can miss strong correlation in the 5f bands of neptunium, so the real states at the Fermi level may be quite different.", "With spin–orbit coupling it has no gap, as the valence and conduction bands, of both spins together, overlap by at least 0.43 eV. Without it there is none, as they overlap by at least 0.44 eV. The two overlaps come from different k-points, so a change in them needn't all be the coupling's."]}, "run_times": {"relaxation_and_ground_state": ["r²SCAN single point, 12 runs: from 13 s (6 atoms, 392 k-points, light settings) to 2.8 min (12 atoms, 196 k-points, spin-polarised, light settings) on 4 vCPUs, summing to 12 min.", "r²SCAN single point, 6 runs (12 atoms, spin-polarised, light settings): from 30 s to 90 s (both of those: 240 k-points) on 16 vCPUs (Intel Xeon), summing to 4.8 min.", "r²SCAN relaxation, 5 runs (spin-polarised): from 34 s (6 atoms, 480 k-points, 8 steps) to 3.8 min (12 atoms, 288 k-points, 12 steps) on 16 vCPUs, summing to 7.7 min.", "r²SCAN single point with band energies, 4 runs (6 atoms, 1,125 k-points, spin-polarised): from 16 s (bands at 23 k-points) to 77 s (bands at 512 k-points) on 16 vCPUs, summing to 2.8 min.", "r²SCAN single point with band energies (6 atoms, 1,125 k-points, bands at 15 k-points, spin-polarised): 44 s on 4 vCPUs (AMD EPYC).", "r²SCAN single point with density of states (6 atoms, 243 k-points, 1,944-point k-mesh for the density of states, spin-polarised): 14 s on 16 vCPUs (Intel Xeon).", "r²SCAN+SOC single point with density of states (6 atoms, 243 k-points, 1,944-point k-mesh for the density of states): 2.0 min on 16 vCPUs (Intel Xeon).", "r²SCAN+SOC single point with band energies (6 atoms, 243 k-points, bands at 17 k-points): 64 s on 4 vCPUs (AMD EPYC).", "Together these used 5.6 vCPU-hours."]}}